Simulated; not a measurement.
{"property": "how strain changes a hop's barrier", "host": "orthorhombic NiSi", "formula": "NiSi", "defect": "Nb on a site of Ni paired with a vacancy of Ni", "symbol": "Nb_Ni–v_Ni", "method": "Plane-wave PAW DFT, in a supercell of 96 sites with 4×4×4 k-points, Methfessel–Paxton smearing of 0.2 eV and the defect's own symmetry, at 0 K and without vibrations, dispersion or spin–orbit coupling. The starts are the lowest form and the highest saddle of the lowest path for long-range travel that a search with elastic bands had found in r²SCAN, without strain and with an older build. That path keeps the vacancy within 4.3 Å of the guest. PBEsol relaxed the atoms to 0.005 eV/Å without strain, and to 0.01 at each strain of the series. The saddle, to twice those forces, came from a minimum-mode search on 2×2×2 k-points that tested its curvature and order once but not its ends, and was mostly followed by relaxations across that mode and our own Newton steps along it. r²SCAN and RPBE each moved the atoms again, without strain. Each method has its own lattice and elastic constants, and its cutoff's middle is 390 eV in PBEsol, 570 eV in r²SCAN and 390 eV in RPBE. Each relaxed cell was searched for lower electronic states of that symmetry. A strained one starts from the unstrained structure and magnetic order, so another form may come lower under strain. Dipoles come from the stress less the perfect supercell's, averaged over the defect's own symmetry.", "known_error": "This kind missed its check against measurements. The main methods missed five measured migration volumes, all small and four of them in metals, by 93% of their mean size on average, and one in its sign. PBEsol came within 15% on average of ten activation volumes of diffusion in Cu, Ag, Au and Al, but those are mostly the vacancy's formation. Five interstitials' anisotropies at rest in bcc metals came within 4% on average, though four were measured only as one range. No compound or saddle's anisotropy was checked. The k-mesh suits the barrier and the migration volume, in which its error mostly cancels, but is coarse for each state's own relaxation volume and dipole. ", "definitions": "Strain and stress are positive in tension. The conventional cell's a lies along x and its b in the plane of x and y, and tensors are listed as xx, yy, zz, yz, xz and xy. The elastic dipole is minus the formation energy's slope in the strain, with the atoms' chemical potentials fixed. The relaxation volume is that energy's slope in the pressure, where 1 Å³ is 6.24 meV/GPa. It's the crystal's change of volume at a fixed number of sites. An atom's listed neighbours are only its nearest, and may leave out bonds that are over about a tenth longer. So these volumes and the series leave out the new site that a vacancy's atom may take elsewhere, which its formation volume and enthalpy would include. The barrier is the saddle's energy over the lowest form's, which needn't lie beside it, and leaves out the defect's formation. The migration dipole is the saddle's less the mean over the lowest form's orientations, and a positive migration volume means that pressure raises the barrier. Under biaxial strain the crystal is a film on the named plane with a free face, and under uniaxial stress a bar along the named direction with free sides, both by linear elasticity.", "notes": ["In this host the slopes under biaxial strain or uniaxial stress depend on the k-mesh, and are rough. In four repeats on a finer k-mesh in this host, a slope under biaxial strain or uniaxial stress moved by 12 to 43% of its record's largest.", "Another form lay within 0.15 eV of the lowest, and could fall below it under strain.", "Without strain, one such path runs only along one line, or any equivalent one, and the search found none as low that spreads further."], "host_crystal": {"space_group": "Pnma", "a_b_c_Å": {"PBEsol": [5.099, 3.359, 5.511], "r²SCAN": [5.111, 3.345, 5.568], "RPBE": [5.213, 3.378, 5.667]}, "volume_per_atom_Å3": {"PBEsol": 11.8, "r²SCAN": 11.9, "RPBE": 12.48}, "bulk_modulus_GPa": {"PBEsol": 182, "r²SCAN": 179, "RPBE": 156}, "elastic_constants_in_PBEsol_GPa": {"C11": 294, "C12": 178, "C13": 100, "C22": 244, "C23": 165, "C33": 246, "C44": 119, "C55": 142, "C66": 141}}, "lowest_form": {"structure_in_PBEsol": {"point_group_within_0.04_Å": "1", "in_words": "One Nb has 6 Si at 2.43 to 2.59 Å and 3 Ni at 2.56 to 2.68 Å, and lies 0.34 Å from a site of Ni, which in the perfect crystal has 6 neighbours at a mean 2.33 Å. A site of Ni, which in the perfect crystal has 6 neighbours at a mean 2.33 Å, is empty, with 1 Si at 1.85 Å and 5 Si at 2.14 to 2.34 Å from its middle. The host's other largest moves are Si by 0.46 Å.", "nearest_atoms_Å": ["Nb -1.19 1.62 -0.47", "Si 0.46 -0.31 -0.59", "Si -0.38 -1.63 1.95", "Si 0.22 -3.16 -0.71", "Si 2.76 0.00 1.00", "Si 2.75 -3.26 0.99", "Si 2.10 -1.64 -1.66", "Si -3.18 1.74 -1.86", "Si 0.35 3.55 -0.77", "Si -2.35 0.08 1.13", "Ni -1.46 -0.10 -2.34", "Si -2.31 3.35 1.08", "Si -0.50 1.72 2.02", "Ni 1.26 1.68 0.47", "Ni -1.46 3.52 -2.34"]}, "Bader_charges_and_volumes_in_PBEsol": "Nb +0.75 e and 13.5 Å³; the perfect host's Ni -0.57 e and 12.2 Å³; the perfect host's Si +0.57 e and 11.4 Å³", "elastic_dipole_eV": {"PBEsol": [7.1, 3.5, 6.9, -0.5, 2.8, 1.2], "r²SCAN": [7.9, 3.8, 9.4, -0.4, 2.5, 1.1], "RPBE": [6.3, 2.2, 7.7, -0.3, 2.0, 0.9]}, "relaxation_volume_Å3": {"PBEsol": 5.7, "r²SCAN": 6.9, "RPBE": 6.1}}, "saddle": {"structure_in_PBEsol": {"point_group_within_0.04_Å": "1", "in_words": "One Nb has 6 Si at 2.48 to 2.62 Å, and lies 0.35 Å from a site of Ni, which in the perfect crystal has 6 neighbours at a mean 2.33 Å. One Ni lies between the sites, with 3 Si at 2.10 to 2.18 Å. A site of Ni, which in the perfect crystal has 6 neighbours at a mean 2.33 Å, is empty, with 5 Si at 2.12 to 2.27 Å and 1 Si at 2.67 Å from its middle. A site of Ni, which in the perfect crystal has 6 neighbours at a mean 2.33 Å, is empty, with 2 Si at 2.07 to 2.15 Å, 2 Si at 2.30 to 2.44 Å, 1 Si at 2.69 Å and 1 Si at 2.89 Å from its middle. The host's other largest moves are Si by 0.66 Å, Si by 0.54 Å and Si by 0.45 Å.", "nearest_atoms_Å": ["Nb 0.19 0.17 1.54", "Ni -0.43 -0.54 -1.11", "Si 0.94 -2.90 -1.44", "Si 1.44 0.40 -0.94", "Si -0.73 1.86 -2.14", "Si -0.97 -1.63 -2.86", "Si 1.03 3.39 -1.39", "Si -1.36 -2.99 0.32", "Si -1.94 0.20 0.28", "Si -1.40 3.42 0.32", "Si 1.89 1.96 1.21", "Si 1.90 -1.60 1.25", "Si -0.78 -1.45 3.21", "Si -0.79 1.81 3.18", "Si 1.04 0.18 4.01"]}, "Bader_charges_and_volumes_in_PBEsol": "Nb +0.73 e and 14.3 Å³; Ni -0.74 e and 13.2 Å³", "elastic_dipole_eV": {"PBEsol": [22.2, 2.0, 6.5, 2.9, 4.0, 3.7], "r²SCAN": [22.2, 3.0, 7.8, 2.8, 4.8, 4.7], "RPBE": [19.3, 1.1, 6.2, 2.8, 4.4, 3.7]}, "relaxation_volume_Å3": {"PBEsol": 10.1, "r²SCAN": 10.3, "RPBE": 9.6}}, "hop": {"largest_moves_between_its_ends": "Ni by (-0.8, 1.7, -0.9) Å", "barrier_eV": {"PBEsol": 1.97, "r²SCAN": 1.95, "RPBE": 1.72}, "migration_dipole_eV": {"PBEsol": [15.1, -1.4, -0.5, 2.9, 4.0, 3.7], "r²SCAN": [14.3, -0.8, -1.6, 2.8, 4.8, 4.7], "RPBE": [13.0, -1.1, -1.4, 2.8, 4.4, 3.7]}, "migration_volume_Å3": {"PBEsol": 4.4, "r²SCAN": 3.4, "RPBE": 3.5}, "slopes_of_the_barrier": {"meV_per_%_of_biaxial_strain": {"(0 0 1)": {"PBEsol": -142, "r²SCAN": -151, "RPBE": -133}}, "meV_per_%_of_strain_under_uniaxial_stress": {"[1 0 0]": {"PBEsol": -163, "r²SCAN": -148, "RPBE": -137}}}, "classical_rates_with_an_assumed_prefactor_of_1e13_per_s": {"at_400_°C": {"log10_of_hops_per_s": {"PBEsol": -1.8, "r²SCAN": -1.6, "RPBE": 0.1}, "factor_at_1_GPa_of_pressure": {"PBEsol": 0.62, "r²SCAN": 0.69, "RPBE": 0.69}, "range_of_the_methods_in_decades": 1.9}}}, "agreement_of_the_methods": "Each of the defect's volumes and slopes has 3 methods. Of the 5 that aren't close to zero, they agree on every sign, and their range is a median 16% of the largest size.", "series_in_PBEsol": {"hydrostatic_pressure": {"volume_change_%": [-1.5, 0.0, 1.5], "pressure_GPa": [2.82, 0.0, -2.63], "lowest_form": {"mean_distance_from_Nb_to_its_6_nearest_Si_Å": [2.516, 2.522, 2.529], "mean_distance_from_an_empty_site_of_Ni_to_its_neighbours_Å": [2.166, 2.188, 2.209]}, "saddle": {"mean_distance_from_Nb_to_its_6_nearest_Si_Å": [2.505, 2.515, 2.525], "mean_distance_from_an_empty_site_of_Ni_to_its_neighbours_less_any_that_has_left_its_site_Å": [2.33, 2.343, 2.355]}, "barrier_eV": [2.052, 1.974, 1.902]}, "biaxial_strain_on_(0 0 1)": {"strain_%": [-2.0, -1.0, 0.0, 1.0, 2.0], "stress_GPa": [-6.68, -3.2, 0.0, 2.91, 5.59], "volume_change_per_unit_strain": 0.92, "lowest_form": {"mean_distance_from_Nb_to_its_6_nearest_Si_Å": [2.498, 2.51, 2.522, 2.535, 2.55], "mean_distance_from_an_empty_site_of_Ni_to_its_neighbours_Å": [2.168, 2.178, 2.188, 2.195, 2.199]}, "saddle": {"mean_distance_from_Nb_to_its_6_nearest_Si_Å": [2.499, 2.507, 2.515, 2.525, 2.535], "mean_distance_from_an_empty_site_of_Ni_to_its_neighbours_less_any_that_has_left_its_site_Å": [2.303, 2.324, 2.343, 2.362, 2.381]}, "barrier_eV": [2.244, 2.111, 1.974, 1.827, 1.676]}, "uniaxial_stress_along_[1 0 0]": {"strain_%": [-1.0, 0.0, 1.0], "stress_GPa": [-1.74, 0.0, 1.46], "volume_change_per_unit_strain": 0.32, "lowest_form": {"mean_distance_from_Nb_to_its_6_nearest_Si_Å": [2.525, 2.522, 2.52], "mean_distance_from_an_empty_site_of_Ni_to_its_neighbours_Å": [2.182, 2.188, 2.194]}, "saddle": {"mean_distance_from_Nb_to_its_6_nearest_Si_Å": [2.516, 2.515, 2.515], "mean_distance_from_an_empty_site_of_Ni_to_its_neighbours_less_any_that_has_left_its_site_Å": [2.349, 2.343, 2.337]}, "barrier_eV": [2.132, 1.974, 1.808]}}, "run_times": ["PBEsol relaxation and search for lower states of the perfect supercell, in the DFT code (96 atoms): 40 s on 32 vCPUs (AMD EPYC).", "PBEsol relaxation and search for lower states, in the DFT code (95 atoms): 235 s on 32 vCPUs (AMD EPYC).", "PBEsol relaxations and searches for lower states under strain of the perfect supercell, in the DFT code, 3 runs (96 atoms): 86 to 167 s each on 32 vCPUs (AMD EPYC).", "PBEsol relaxations and searches for lower states under strain, in the DFT code, 3 runs (95 atoms): 360 to 745 s each on 32 vCPUs (AMD EPYC).", "PBEsol saddle search, in the DFT code (95 atoms): 120 s on 32 vCPUs (AMD EPYC).", "PBEsol saddle search and search for lower states, in the DFT code (95 atoms): 218 s on 32 vCPUs (AMD EPYC).", "PBEsol saddle searches and searches for lower states under strain, in the DFT code, 3 runs (95 atoms): 995 to 1,628 s each on 32 vCPUs (Intel Xeon).", "r²SCAN relaxation and search for lower states of the perfect supercell, in the DFT code (96 atoms): 93 s on 32 vCPUs (AMD EPYC).", "r²SCAN relaxation and search for lower states, in the DFT code (95 atoms): 764 s on 32 vCPUs (Intel Xeon).", "r²SCAN saddle search and search for lower states, in the DFT code (95 atoms): 1,953 s on 32 vCPUs (Intel Xeon).", "RPBE relaxation and search for lower states of the perfect supercell, in the DFT code (96 atoms): 44 s on 32 vCPUs (AMD EPYC).", "RPBE relaxation and search for lower states, in the DFT code (95 atoms): 256 s on 32 vCPUs (AMD EPYC).", "RPBE saddle search and search for lower states, in the DFT code (95 atoms): 396 s on 32 vCPUs (AMD EPYC)."]}